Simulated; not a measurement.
{"material": "amorphous SiO₂/largely crystalline HfO₂ with an oxide layer of 75% Sc and 25% Sm", "family": "dipole layers between amorphous silica and largely crystalline hafnia", "design": {"dopant": "Sm", "codopant": "Sc", "share": 75}, "added_cations_1e14_per_cm2": {"Sc": 5.44, "Sm": 1.81}, "method": "Learned potentials made this structure. NEP89 quenched the two films, and PET-MAD relaxed them, and then, with every mass set to 25 u, melted the middle of the stack at 5000 K, held it at 3200 K for 4.5 ps, cooled it to 1400 K in 9 ps and then to 100 K, and relaxed it. r²SCAN in our DFT code at 500 eV (PAW, Γ point, dipole correction) then relaxed it for up to 12 steps, towards 0.12 eV/Å. Atoms tagged 0 stayed where the potentials put them, and those tagged 2 moved as one body. The undoped stacks' and crystalline oxides' values were calculated beforehand in our DFT code, with the same PAW files. A threshold shift is the vacuum step of a blank, which is the same stack with a layer of HfO₂, less this stack's. The learned potential is poor for open 4f shells, so it melted Y in place of Sm, and only the DFT relaxation tells the two apart. There Sm is trivalent, with its 4f electrons held in the core, so their levels are left out of the gap.", "check_against_measurements": "This method missed its check: for six elements, differences between mean shifts were 0.32 V off, where 0.25 was allowed and predicting no change gives 0.44. That supports a large change's direction, and not its size. The other quantities are unchecked. Measured with Sc alone, in other stacks: −0.05 V for a whole film of its oxide, with fixed charge taken out (Adachi et al., ECS Transactions 11(4), 157, 2007). No measured shift was compared for Sm.", "limits": "There is no silicon channel, gate metal or fixed charge, and the layer was put at the interface by hand. The potentials have no explicit long-range electrostatics. PET-MAD's energies favour large dipoles more than r²SCAN's do, so it probably exaggerates differences between layers. The slab's free faces can set its gap. The melt's height is fixed by an assumed volume for each oxide, which the added thickness mostly repeats.", "note": "This is one small glass. Its step scatters from glass to glass by 0.6 to 1.2 V, depending on the layer, so only the mean of many is a prediction. A state's shares are as our DFT code divides it among the atoms, and another division would give other shares.", "caution": "Some of these results are doubtful; see the notes after them.", "zero_of_the_shifts": "The blank only adds HfO₂ to HfO₂, which should shift nothing, yet its vacuum step lies 0.26 ± 0.05 V from that of the stack with no layer, for an unknown cause. So the zero of these shifts is unsure by about that much, and those from the blank were mostly more negative than the measured ones. This layer's mean shift is negative from the blank and positive from the stack with no layer, so the calculation doesn't show which way it moves a threshold.", "threshold_shift_of_all_cells_V": {"mean": -0.193, "standard_error": 0.064, "cells": 128, "mean_from_the_stack_with_no_layer": 0.072}, "r2SCAN": {"vacuum_step_hafnia_less_silica_eV": -0.604, "slab_gap_eV": 4.125, "highest_filled_state_shares": {"O": 0.95, "Si": 0.0, "Hf": 0.05, "Sc": 0.0, "Sm": 0.0}, "lowest_empty_state_shares": {"O": 0.41, "Si": 0.01, "Hf": 0.26, "Sc": 0.31, "Sm": 0.0}, "threshold_shift_V": -0.192, "largest_force_left_eV_per_angstrom": 0.092, "dopants": {"Sc": {"effective_coordination_number": 4.57, "oxygen_bond_angstrom": 2.046, "share_of_its_oxygens_on_Si": 0.38, "share_of_its_oxygens_on_Hf": 0.52}, "Sm": {"effective_coordination_number": 5.49, "oxygen_bond_angstrom": 2.326, "share_of_its_oxygens_on_Si": 0.4, "share_of_its_oxygens_on_Hf": 0.6}}, "Si_O_Si_bridges": 42, "oxygens_on_one_Si": 12, "O_O_bonds": 0}, "structure_from_the_learned_potentials": {"cell_angstrom": [10.5, 10.5, 29.0], "elements": "O Si O O Si O O O Si O O O Si Si O O Si O O Si Si Si O O O O O O O Si Si O O Si O Si Si O Si O O O O O O O Si O O Si O Si O Si O Si O O O Si O O O Si O O Si Si O O O O O O Hf O O Hf O Hf O Hf O O Hf O O O O O O Hf O O Hf Hf O O Hf O Hf O O O O O O Hf Hf Hf O Hf O Hf Hf O Hf O O O O Hf O O O Hf Hf O O Hf O O O Hf O O Hf O O O Hf O O O O O Sc Sc Sc O O O Sm O O Sc O Sc O Sc O Sm O O", "tags": "11101001111001111000000001101101110011010000100011111010011010010000101122212222121121212211212111112211211111222112112211221221122212111222122111111111111111111111", "positions_angstrom": [[9.878, 7.957, 11.201], [9.978, 6.512, 14.931], [5.884, 6.033, 9.368], [5.727, 4.44, 7.425], [2.271, 6.692, 13.806], [9.86, 3.636, 6.025], [4.069, 10.345, 7.764], [9.322, 5.102, 17.838], [0.744, 0.981, 12.021], [6.758, 3.685, 9.699], [5.481, 7.894, 12.728], [3.89, 1.062, 5.421], [5.192, 7.603, 6.209], [6.864, 10.443, 9.697], [0.328, 5.849, 10.16], [3.124, 5.886, 9.342], [1.614, 6.501, 9.38], [2.062, 2.992, 5.774], [9.553, 6.292, 6.183], [6.739, 4.906, 8.583], [4.602, 10.347, 6.219], [10.162, 10.208, 6.651], [0.714, 2.523, 7.962], [4.682, 3.587, 5.337], [3.867, 2.398, 7.68], [8.182, 6.018, 10.43], [2.257, 1.522, 12.384], [0.279, 1.008, 5.854], [8.992, 2.506, 9.076], [9.477, 6.853, 10.045], [3.622, 2.554, 6.06], [1.648, 8.049, 9.95], [4.713, 2.05, 12.217], [5.033, 8.748, 11.458], [6.201, 0.14, 6.386], [4.479, 6.776, 9.053], [0.959, 8.357, 11.418], [0.349, 1.475, 10.512], [4.22, 1.172, 8.706], [3.324, 1.253, 10.025], [7.399, 4.626, 5.449], [4.439, 8.884, 5.511], [8.222, 4.952, 7.896], [5.248, 6.187, 5.415], [5.774, 1.018, 9.137], [1.017, 6.368, 7.891], [5.783, 4.693, 5.833], [9.318, 7.638, 8.519], [5.994, 3.873, 13.448], [9.382, 1.536, 14.61], [3.986, 9.958, 11.818], [3.634, 1.024, 11.621], [0.887, 9.882, 11.933], [8.778, 4.847, 6.35], [6.373, 9.426, 10.815], [7.301, 9.563, 6.889], [8.658, 9.953, 6.11], [10.288, 1.529, 13.21], [2.62, 7.767, 14.993], [10.303, 7.266, 7.275], [7.676, 1.039, 10.636], [10.142, 0.188, 8.205], [4.367, 7.405, 7.58], [7.914, 2.629, 10.251], [7.586, 9.566, 8.492], [0.325, 8.695, 6.621], [10.347, 1.604, 8.973], [0.586, 2.57, 6.346], [8.046, 3.244, 11.732], [6.732, 8.081, 6.486], [9.013, 7.749, 14.479], [4.43, 7.903, 10.212], [8.767, 9.424, 21.648], [5.267, 6.701, 21.848], [1.768, 8.175, 23.233], [7.093, 5.444, 20.065], [3.509, 1.779, 23.657], [0.014, 0.339, 22.127], [5.26, 4.172, 21.651], [0.014, 5.588, 22.134], [6.673, 8.282, 19.233], [5.269, 8.174, 23.238], [4.558, 8.779, 17.527], [1.881, 8.036, 18.232], [7.015, 0.337, 22.134], [3.484, 5.406, 20.06], [7.013, 1.777, 23.662], [10.203, 2.024, 15.964], [0.017, 9.47, 23.6], [1.765, 6.7, 21.845], [0.08, 7.21, 16.288], [8.629, 4.229, 19.446], [1.764, 1.451, 21.841], [5.63, 0.665, 17.845], [8.761, 2.924, 23.238], [1.645, 9.464, 19.596], [3.498, 10.256, 20.053], [6.082, 0.432, 14.017], [5.447, 0.103, 15.806], [1.569, 5.377, 17.851], [1.762, 2.923, 23.235], [7.02, 9.47, 23.611], [2.426, 3.133, 15.702], [2.083, 0.346, 18.013], [3.517, 7.031, 23.657], [10.371, 8.126, 19.803], [1.248, 2.761, 18.108], [3.279, 2.011, 17.093], [0.083, 1.076, 17.854], [0.049, 6.716, 18.332], [0.014, 1.776, 23.658], [3.515, 5.588, 22.132], [8.766, 6.701, 21.846], [2.379, 9.004, 16.512], [1.981, 4.252, 19.415], [8.764, 1.454, 21.845], [9.088, 9.029, 16.149], [7.621, 5.936, 13.234], [3.519, 9.473, 23.609], [0.018, 7.028, 23.662], [6.8, 3.278, 18.85], [8.559, 9.086, 19.478], [5.272, 9.421, 21.652], [5.265, 1.45, 21.848], [3.761, 3.195, 18.69], [8.768, 8.174, 23.235], [7.014, 5.586, 22.136], [9.212, 2.374, 18.793], [0.439, 9.824, 16.52], [3.514, 0.337, 22.131], [7.005, 4.219, 23.612], [1.771, 9.422, 21.648], [8.715, 7.816, 17.852], [5.261, 2.925, 23.237], [7.074, 0.192, 20.004], [0.049, 0.196, 19.825], [5.26, 9.706, 19.256], [8.756, 4.173, 21.654], [7.019, 7.027, 23.663], [1.762, 4.172, 21.651], [5.288, 4.579, 19.364], [0.007, 4.219, 23.608], [3.51, 4.222, 23.609], [4.892, 2.21, 15.847], [6.86, 8.962, 15.899], [9.3, 5.077, 15.213], [7.345, 4.67, 14.771], [6.702, 1.983, 13.017], [7.014, 5.043, 11.692], [8.119, 2.553, 14.451], [3.262, 5.442, 13.659], [0.079, 5.231, 20.006], [0.531, 4.094, 16.349], [3.443, 0.083, 15.818], [5.312, 5.783, 17.92], [6.885, 7.622, 14.123], [0.8, 6.006, 14.146], [6.192, 7.379, 17.324], [8.869, 0.048, 14.865], [7.396, 1.471, 18.51], [8.705, 10.424, 17.837], [3.885, 3.4, 14.011], [6.496, 6.31, 15.55], [1.897, 7.537, 12.451]]}, "structure_after_r2SCAN": {"cell_angstrom": [10.5, 10.5, 29.0], "elements": "O Si O O Si O O O Si O O O Si Si O O Si O O Si Si Si O O O O O O O Si Si O O Si O Si Si O Si O O O O O O O Si O O Si O Si O Si O Si O O O Si O O O Si O O Si Si O O O O O O Hf O O Hf O Hf O Hf O O Hf O O O O O O Hf O O Hf Hf O O Hf O Hf O O O O O O Hf Hf Hf O Hf O Hf Hf O Hf O O O O Hf O O O Hf Hf O O Hf O O O Hf O O Hf O O O Hf O O O O O Sc Sc Sc O O O Sm O O Sc O Sc O Sc O Sm O O", "tags": "11101001111001111000000001101101110011010000100011111010011010010000101122212222121121212211212111112211211111222112112211221221122212111222122111111111111111111111", "positions_angstrom": [[9.853, 7.977, 11.169], [10.06, 6.471, 14.731], [5.857, 6.002, 9.376], [5.727, 4.44, 7.425], [2.349, 6.673, 13.64], [9.86, 3.636, 6.025], [4.069, 10.345, 7.764], [9.42, 5.054, 17.65], [0.8, 1.014, 11.98], [6.75, 3.656, 9.665], [5.5, 7.825, 12.674], [3.89, 1.062, 5.421], [5.192, 7.603, 6.209], [6.863, 10.445, 9.696], [0.334, 5.873, 10.167], [3.115, 5.905, 9.358], [1.609, 6.526, 9.376], [2.062, 2.992, 5.774], [9.553, 6.292, 6.183], [6.739, 4.906, 8.583], [4.602, 10.347, 6.219], [10.162, 10.208, 6.651], [0.714, 2.523, 7.962], [4.682, 3.587, 5.337], [3.867, 2.398, 7.68], [8.164, 6.0, 10.35], [2.33, 1.512, 12.358], [0.279, 1.008, 5.854], [8.968, 2.468, 9.016], [9.465, 6.848, 10.033], [3.622, 2.554, 6.06], [1.613, 8.095, 9.878], [4.821, 1.964, 12.053], [5.051, 8.722, 11.444], [6.201, 0.14, 6.386], [4.479, 6.776, 9.053], [0.933, 8.393, 11.35], [0.384, 1.538, 10.491], [4.22, 1.172, 8.706], [3.29, 1.186, 9.995], [7.399, 4.626, 5.449], [4.439, 8.884, 5.511], [8.222, 4.952, 7.896], [5.248, 6.187, 5.415], [5.772, 1.022, 9.14], [1.017, 6.368, 7.891], [5.783, 4.693, 5.833], [9.318, 7.638, 8.519], [6.082, 3.839, 13.294], [9.427, 1.495, 14.516], [3.978, 9.901, 11.82], [3.676, 0.961, 11.57], [0.887, 9.918, 11.86], [8.778, 4.847, 6.35], [6.38, 9.426, 10.812], [7.301, 9.563, 6.889], [8.658, 9.953, 6.11], [10.353, 1.593, 13.143], [2.734, 7.704, 14.843], [10.303, 7.266, 7.275], [7.678, 1.043, 10.634], [10.142, 0.188, 8.205], [4.367, 7.405, 7.58], [7.926, 2.627, 10.212], [7.586, 9.566, 8.492], [0.325, 8.695, 6.621], [10.347, 1.604, 8.973], [0.586, 2.57, 6.346], [8.125, 3.261, 11.664], [6.732, 8.081, 6.486], [9.133, 7.729, 14.275], [4.438, 7.928, 10.174], [8.886, 9.345, 21.45], [5.387, 6.622, 21.649], [1.888, 8.096, 23.035], [7.208, 5.384, 19.86], [3.629, 1.701, 23.459], [0.134, 0.26, 21.929], [5.38, 4.093, 21.453], [0.134, 5.509, 21.936], [6.791, 8.256, 19.04], [5.389, 8.096, 23.04], [4.649, 8.738, 17.356], [2.001, 7.959, 18.059], [7.135, 0.258, 21.936], [3.606, 5.332, 19.869], [7.133, 1.698, 23.464], [10.255, 1.962, 15.853], [0.137, 9.392, 23.402], [1.885, 6.622, 21.647], [0.16, 7.122, 16.108], [8.744, 4.164, 19.253], [1.884, 1.372, 21.643], [5.714, 0.626, 17.661], [8.881, 2.845, 23.04], [1.77, 9.393, 19.41], [3.615, 10.205, 19.862], [6.198, 0.304, 13.812], [5.552, 0.038, 15.614], [1.702, 5.324, 17.691], [1.881, 2.844, 23.036], [7.14, 9.392, 23.412], [2.546, 3.016, 15.552], [2.224, 0.263, 17.826], [3.636, 6.952, 23.459], [10.497, 8.073, 19.626], [1.387, 2.675, 17.959], [3.428, 1.918, 16.931], [0.209, 1.023, 17.699], [0.169, 6.657, 18.172], [0.133, 1.697, 23.46], [3.635, 5.509, 21.934], [8.886, 6.622, 21.648], [2.518, 8.947, 16.362], [2.111, 4.175, 19.231], [8.884, 1.375, 21.647], [9.213, 8.973, 15.989], [7.677, 5.908, 13.116], [3.639, 9.394, 23.411], [0.138, 6.95, 23.463], [6.925, 3.236, 18.611], [8.689, 9.051, 19.293], [5.392, 9.343, 21.454], [5.385, 1.371, 21.65], [3.896, 3.137, 18.493], [8.888, 8.096, 23.037], [7.134, 5.508, 21.937], [9.329, 2.308, 18.637], [0.561, 9.75, 16.361], [3.634, 0.258, 21.933], [7.124, 4.14, 23.414], [1.891, 9.343, 21.45], [8.847, 7.772, 17.691], [5.381, 2.846, 23.039], [7.198, 0.156, 19.802], [0.157, 0.115, 19.633], [5.379, 9.67, 19.078], [8.875, 4.095, 21.456], [7.139, 6.948, 23.465], [1.881, 4.093, 21.453], [5.409, 4.525, 19.165], [0.127, 4.14, 23.41], [3.63, 4.143, 23.411], [5.032, 2.124, 15.649], [6.98, 8.906, 15.754], [9.358, 5.047, 14.983], [7.419, 4.623, 14.648], [6.785, 1.911, 12.903], [6.986, 5.011, 11.638], [8.145, 2.488, 14.383], [3.352, 5.461, 13.39], [0.193, 5.171, 19.81], [0.641, 4.082, 16.134], [3.558, 0.016, 15.615], [5.383, 5.73, 17.722], [6.996, 7.6, 13.998], [0.91, 5.932, 14.003], [6.294, 7.329, 17.178], [8.968, -0.013, 14.692], [7.511, 1.423, 18.289], [8.819, 10.378, 17.637], [3.911, 3.354, 13.794], [6.644, 6.278, 15.429], [1.89, 7.569, 12.351]]}, "notes_on_the_results": {"known_limit": "Where our DFT code holds a lanthanide's 4f shell in the core, it uses pslibrary's PAW files with an added f projector. That projector was set by agreement with VASP, so a repeat in VASP isn't wholly independent. "}, "run_times": ["melt and quench of 2 cells with the learned potential PET-MAD, 64 runs (164 atoms): 2,531 to 5,647 s each on 4 vCPUs (AMD EPYC, Intel Xeon).", "r²SCAN relaxation in our DFT code, 128 runs (164 atoms): 131 to 772 s each on 16 vCPUs (AMD EPYC, Intel Xeon).", "HSE06 single point in our DFT code, 4 runs (164 atoms): 539 to 1,003 s each on 16 vCPUs (AMD EPYC, Intel Xeon)."]}